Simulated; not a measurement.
{"formula": "C5H4Br2CuN", "space_group": "P2_1/c", "property": "band gap under pressure", "method": {"name": "r²SCAN+rVV10, from cells of slightly less and more volume with the shape and atoms relaxed, at 0 K", "program": "dft", "known_error": "In our tests of r²SCAN on nine mostly stiff crystals without moments, the gap's dE/d ln V was on average 1.0 eV from the measured one and its dE/dP 7 meV per GPa, though a soft crystal's error per GPa can be many times that."}, "notes": ["Its molecules, chains or layers are only weakly bound to one another, so the modulus, and any slope per GPa, is rough.", "The remaining notes are on the crystal's structure and ground state.", "r²SCAN binds monovalent Cu in halides too weakly against divalent Cu and the metal, by 0.3 to 0.5 eV for each Cu atom in our tests against measurement. So it makes the real CuCl, CuBr and CuI unstable, and halides with less Cu too stable.", "r²SCAN+rVV10 puts Cu's and Ag's filled d levels too high, so such a compound's gap is typically 0.6 to 1.1 eV too narrow, and can close."], "caution": "Some of these results are doubtful; see the notes after them.", "structure": {"cell": {"a": 8.715, "b": 3.814, "c": 21.041, "beta": 102.14}, "sites": [["N", "4e", 0.1955, 0.0575, 0.1611], ["H", "4e", 0.0444, 0.6601, 0.5816], ["H", "4e", 0.3626, 0.2669, 0.2353], ["H", "4e", 0.4156, 0.685, 0.3219], ["H", "4e", 0.47, 0.0922, 0.9316], ["Cu", "4e", 0.0253, 0.1307, 0.2095], ["C", "4e", 0.1651, 0.5871, 0.6016], ["C", "4e", 0.2827, 0.6418, 0.5674], ["C", "4e", 0.344, 0.1512, 0.1872], ["C", "4e", 0.4365, 0.5493, 0.5942], ["C", "4e", 0.4664, 0.1025, 0.1556], ["Br", "4e", 0.1563, 0.1186, 0.3263], ["Br", "4e", 0.2296, 0.6656, 0.9826]], "relaxed_in": "r²SCAN+rVV10", "starting_structure": "a measured one from the Crystallography Open Database"}, "values": {"gap_slope_with_pressure_meV_per_GPa": 38.7, "gap_slope_with_log_volume_eV": -0.61, "least_direct_gap_slope_with_log_volume_eV": 0.52, "hydrostatic_bulk_modulus_GPa": 15.8}, "ground_state": {"method": "r²SCAN+rVV10", "program": "dft", "energy_above_hull_meV_per_atom": 288, "band_gap_eV": 1.68, "magnetic_order": "none"}, "notes_on_the_results": {"notes": ["With 2% less and more volume (steps of 0.02 in ln V), and the shape and atoms relaxed, the pressure changes by +0.34 and −0.29 GPa, which is a bulk modulus of 15.8 GPa. Each 1% of volume changes a by 0.25%, b by 0.33% and c by 0.40%, and the angles too.", "The r²SCAN+rVV10 gap changes by +12 meV when squeezed and by −12 meV when stretched, so dE/d ln V is −0.61 eV and dE/dP is 38.7 meV per GPa.", "The least direct gap changes by −11 meV when squeezed and by +10 meV when stretched, so its dE/d ln V is 0.52 eV and its dE/dP is −33.0 meV per GPa.", "A slope of under 1 eV in the volume is within the method's error, so even its sign is unsure."]}, "run_times": {"this_property": ["r²SCAN+rVV10 relaxation in a fixed cell, 9 runs (52 atoms, 64 k-points): from 23 s (2 steps) to 64 s (7 steps) on 16 vCPUs, summing to 6.8 min.", "r²SCAN+rVV10 single point with band energies, 3 runs (52 atoms, 18 k-points, bands at 36 k-points): 13 to 20 s each on 16 vCPUs (AMD EPYC), summing to 53 s.", "Together these used 2.0 vCPU-hours."]}}